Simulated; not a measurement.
{"formula": "Ag4Au5Ge", "space_group": "P4/mmm", "property": "relaxed structure and formation energy", "method": {"name": "r²SCAN", "program": "dft", "known_error": "On alloys and other crystals with few anions or none in our tests, it missed measured formation enthalpies by 0.05 eV per atom and volumes by 1.5% on average. Its competing phases and elements may have used any of our builds. Put on one zero, their energies agreed within 0.13 meV per atom in nine of ten, but about one magnetic run in fifty ended in another state."}, "notes": ["A learned potential took the relaxation's first steps, and DFT finished it. No distortion of lower symmetry was looked for, except any that an order of spins or orbitals brings, so the crystal may be unstable against one.", "The values with spin–orbit coupling rest on a further run, with no atom moved. All the others leave it out.", "The hull is built from a list of measured and predicted phases of these elements, in the same method. Most of those were relaxed by a learned potential and then loosely by DFT, which in a few left the potential's cell as it was.", "In our tests the cohesive energies of 22 transition metals missed by 0.4 eV per atom on average, and a compound carries its elements' errors in proportion.", "The states at the Fermi level are averaged over about 0.1 eV.", "A label such as Ag1 counts that element's sites, in the structure's order.", "The formation energy is relative to fcc Ag, fcc Au and diamond Ge.", "Our list of phases has no other structure of this formula, so none was compared."], "values": {"formation_energy_eV_per_atom": -0.003, "energy_above_hull_meV_per_atom": 63, "cohesive_energy_eV_per_atom": 3.25, "band_gap_eV": 0.0, "states_at_fermi_level_per_eV_per_atom": 0.27, "unenhanced_sommerfeld_coefficient_mJ_per_K2_per_mol_of_atoms": 0.63, "density_g_per_cm3": 14.11, "volume_Å3_per_atom": 17.52, "magnetic_order": "none", "formation_energy_with_spin_orbit_eV_per_atom": 0.001, "band_gap_with_spin_orbit_eV": 0.0, "states_at_fermi_level_with_spin_orbit_per_eV_per_atom": 0.27, "dimensions_of_bonding": 3, "is_polar": false, "nearest_neighbours_Å": {"Ag–Ag": 2.9, "Au–Au": 2.9, "Ge–Ge": 2.9}, "neighbours": {"Ag1": "4 Ag at 2.90 Å and 8 Au at 2.91 Å [cuboctahedron]", "Ag2": "4 Ag at 2.90 Å and 8 Au (4 at 2.91 and 4 at 2.92 Å) [cuboctahedron]", "Au1": "4 Au at 2.90 Å and 8 Ag at 2.91 Å [cuboctahedron]", "Au2": "4 Au at 2.90 Å and 8 Ag at 2.91 Å [cuboctahedron]", "Au3": "4 Au at 2.90 Å, 4 Ag at 2.92 Å and 4 Ge at 2.96 Å [cuboctahedron]", "Ge": "4 Ge at 2.90 Å and 8 Au at 2.96 Å [cuboctahedron]"}, "lowest_mixture_of_other_formulas": [{"formula": "Ag2Au3", "space_group": "P4/m", "share_of_atoms": 0.5, "formation_energy_eV_per_atom": -0.071, "structure_is_from": "OQMD"}, {"formula": "AgAu", "space_group": "P4/mmm", "share_of_atoms": 0.4, "formation_energy_eV_per_atom": -0.079, "structure_is_by_analogy": true}, {"formula": "Ge", "share_of_atoms": 0.1}], "energy_above_that_mixture_meV_per_atom": 63}, "structure": {"cell": {"a": 2.902, "c": 20.808}, "sites": [["Ag", "2g", 0, 0, 0.0991], ["Ag", "2g", 0, 0, 0.2975], ["Au", "1c", 0.5, 0.5, 0], ["Au", "2h", 0.5, 0.5, 0.1983], ["Au", "2h", 0.5, 0.5, 0.3972], ["Ge", "1b", 0, 0, 0.5]], "relaxed_in": "r²SCAN", "before_relaxation": {"source": "a calculated one from the Alexandria database", "space_group": "P4/mmm", "cell": {"a": 2.93, "c": 21.017}, "sites": [["Ag", "2g", 0, 0, 0.0996], ["Ag", "2g", 0, 0, 0.2982], ["Au", "1c", 0.5, 0.5, 0], ["Au", "2h", 0.5, 0.5, 0.1991], ["Au", "2h", 0.5, 0.5, 0.3988], ["Ge", "1b", 0, 0, 0.5]]}}, "notes_on_the_results": {"notes": ["No lower state came from starting with parallel spins."]}, "run_times": {"relaxation_and_ground_state": ["The learned potential PET-MAD, first guess at the structure, which DFT may not use (10 atoms): 14 s on 4 vCPUs (Intel Xeon).", "r²SCAN single point, 5 runs (10 atoms): from 8 s (64 k-points, spin-polarised) to 18 s (576 k-points) on 4 vCPUs (AMD EPYC), summing to 59 s.", "r²SCAN relaxation (10 atoms, 242 k-points, 6 steps): 10 s on 16 vCPUs (AMD EPYC).", "r²SCAN single point with band energies (10 atoms, 242 k-points, bands at 147 k-points): 11 s on 16 vCPUs (AMD EPYC).", "r²SCAN single point with density of states (10 atoms, 98 k-points, 784-point k-mesh for the density of states): 11 s on 4 vCPUs (AMD EPYC).", "r²SCAN+SOC single point with density of states (10 atoms, 98 k-points, 784-point k-mesh for the density of states): 36 s on 16 vCPUs (Intel Xeon).", "Together these used 21 vCPU-minutes."]}}